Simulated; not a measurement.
{"formula": "AgAuCr2Se4", "space_group": "P-6m2", "property": "band gap and magnetic moments under pressure", "method": {"name": "r²SCAN, from cells of slightly less and more volume with the shape and atoms relaxed, at 0 K", "program": "dft", "known_error": "In our tests of r²SCAN on nine mostly stiff crystals without moments, the gap's dE/d ln V was on average 1.0 eV from the measured one and its dE/dP 7 meV per GPa, though a soft crystal's error per GPa can be many times that, and those tests say nothing of a magnet's slopes."}, "notes": ["The slopes leave out spin–orbit coupling, which can change them.", "The remaining notes are on the crystal's structure and ground state.", "With spin–orbit coupling a gap in r²SCAN is usually too narrow, so it needn't be nearer the real one than the gap without.", "r²SCAN can choose the wrong magnetic order, or give one to a crystal that really has none."], "caution": "The crystal's structure or ground state is in some doubt; see the notes after the results.", "structure": {"cell": {"a": 3.72, "c": 15.119}, "sites": [["Ag", "1a", 0, 0, 0], ["Au", "1d", "1/3", "2/3", 0.5], ["Cr", "2i", "2/3", "1/3", 0.2526], ["Se", "2g", 0, 0, 0.1638], ["Se", "2h", "1/3", "2/3", 0.3403]], "relaxed_in": "r²SCAN", "starting_structure": "a calculated one from the Open Quantum Materials Database"}, "values": {"gap_slope_with_pressure_meV_per_GPa": -21.5, "gap_slope_with_log_volume_eV": 1.26, "least_direct_gap_slope_with_log_volume_eV": 3.99, "log_moment_slope_with_log_volume": 0.56, "hydrostatic_bulk_modulus_GPa": 58.5}, "ground_state": {"method": "r²SCAN", "program": "dft", "energy_above_hull_meV_per_atom": 10, "band_gap_eV": 0.76, "band_gap_with_spin_orbit_eV": 0.57, "magnetic_order": "antiferromagnetic"}, "notes_on_the_results": {"notes": ["With 2% less and more volume (steps of 0.02 in ln V), and the shape and atoms relaxed, in the same magnetic order, the pressure changes by +1.22 and −1.12 GPa, which is a bulk modulus of 58.5 GPa. Each 1% of volume changes a by 0.47% and c by 0.06%.", "The r²SCAN gap changes by −29 meV when squeezed and by +21 meV when stretched, so dE/d ln V is 1.26 eV and dE/dP is −21.5 meV per GPa.", "The least direct gap changes by −87 meV when squeezed and by +73 meV when stretched, so its dE/d ln V is 3.99 eV and its dE/dP is −68.3 meV per GPa.", "The integral of the spin density's size, which is 0.88 μB per atom, changes by −1.10% when squeezed and by +1.12% when stretched, so d ln m/d ln V is 0.56.", "The remaining notes are on the crystal's structure and ground state.", "Without a U, the gap in r²SCAN of a compound with moments on an open d shell can be several times too narrow."]}, "run_times": {"this_property": ["r²SCAN relaxation in a fixed cell, 5 runs (8 atoms, 300 k-points, spin-polarised): from 11 s to 24 s (both of those: 3 steps) on 16 vCPUs, summing to 91 s.", "r²SCAN single point with band energies, 3 runs (8 atoms, 300 k-points, bands at 26 k-points, spin-polarised): 29 s each on 4 vCPUs (AMD EPYC), summing to 87 s.", "Together these used 30 vCPU-minutes."]}}